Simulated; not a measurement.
{"material": "amorphous SiO₂/largely crystalline HfO₂ with an oxide layer of 50% La and 50% Sc", "family": "dipole layers between amorphous silica and largely crystalline hafnia", "design": {"dopant": "La", "codopant": "Sc", "share": 50}, "added_cations_1e14_per_cm2": {"La": 3.63, "Sc": 3.63}, "method": "Learned potentials made this structure. NEP89 quenched the two films, and PET-MAD relaxed them, and then, with every mass set to 25 u, melted the middle of the stack at 5000 K, held it at 3200 K for 4.5 ps, cooled it to 1400 K in 9 ps and then to 100 K, and relaxed it. r²SCAN at 500 eV (PAW, Γ point, dipole correction) then relaxed it for up to 12 steps, towards 0.12 eV/Å. Atoms tagged 0 stayed where the potentials put them, and those tagged 2 moved as one body. The undoped stacks' and crystalline oxides' values were calculated beforehand in the DFT code, with the same PAW files. A threshold shift is the vacuum step of a blank, which is the same stack with a layer of HfO₂, less this stack's.", "check_against_measurements": "This method missed its check: for six elements, differences between mean shifts were 0.32 V off, where 0.25 was allowed and predicting no change gives 0.44. That supports a large change's direction, and not its size. The other quantities are unchecked. Measured with Sc alone, in other stacks: −0.05 V for a whole film of its oxide, with fixed charge taken out (Adachi et al., ECS Transactions 11(4), 157, 2007).", "limits": "There is no silicon channel, gate metal or fixed charge, and the layer was put at the interface by hand. The potentials have no explicit long-range electrostatics. PET-MAD's energies favour large dipoles more than r²SCAN's do, so it probably exaggerates differences between layers. The slab's free faces can set its gap. The melt's height is fixed by an assumed volume for each oxide, which the added thickness mostly repeats.", "note": "This is one small glass. Its step scatters from glass to glass by 0.6 to 1.2 V, depending on the layer, so only the mean of many is a prediction. A state's shares are as the DFT code divides it among the atoms, and another division would give other shares.", "zero_of_the_shifts": "The blank only adds HfO₂ to HfO₂, which should shift nothing, yet its vacuum step lies 0.26 ± 0.05 V from that of the stack with no layer, for an unknown cause. So the zero of these shifts is unsure by about that much, and those from the blank were mostly more negative than the measured ones.", "threshold_shift_of_all_cells_V": {"mean": -0.437, "standard_error": 0.065, "cells": 128, "mean_from_the_stack_with_no_layer": -0.172}, "r2SCAN": {"vacuum_step_hafnia_less_silica_eV": -0.471, "slab_gap_eV": 4.395, "highest_filled_state_shares": {"O": 0.96, "Si": 0.0, "Hf": 0.04, "La": 0.0, "Sc": 0.0}, "lowest_empty_state_shares": {"O": 0.39, "Si": 0.0, "Hf": 0.59, "La": 0.01, "Sc": 0.01}, "threshold_shift_V": -0.952, "largest_force_left_eV_per_angstrom": 0.103, "dopants": {"La": {"effective_coordination_number": 5.15, "oxygen_bond_angstrom": 2.427, "share_of_its_oxygens_on_Si": 0.38, "share_of_its_oxygens_on_Hf": 0.62}, "Sc": {"effective_coordination_number": 4.82, "oxygen_bond_angstrom": 2.062, "share_of_its_oxygens_on_Si": 0.38, "share_of_its_oxygens_on_Hf": 0.67}}, "Si_O_Si_bridges": 43, "oxygens_on_one_Si": 10, "O_O_bonds": 0}, "structure_from_the_learned_potentials": {"cell_angstrom": [10.5, 10.5, 29.0], "elements": "O O Si O O O O O O Si Si O Si Si Si O O O Si O O O Si O O O Si Si O O Si O O O Si O Si O O Si O O O O O Si O Si O Si Si O O Si Si Si O O O O O Si O O O O Si Si O O O O Hf Hf O Hf O O Hf O Hf O O Hf Hf O Hf O Hf O O O O O O Hf O O O O O Hf O Hf O O Hf Hf O O Hf O O O O O O O O O Hf O O O O Hf O O Hf Hf Hf O O Hf O Hf Hf O O O O O Hf O La Sc Sc O O La O O O O La La O Sc O O Sc O O O", "tags": "10000100011111010100010000011110100100011101110110011100100100010010101011121212111122212122221111112211112121212221212212112212111122222222112211111111111111111111", "positions_angstrom": [[5.407, 4.561, 10.116], [2.27, 1.735, 8.329], [4.449, 5.534, 6.132], [8.019, 7.15, 5.139], [8.524, 3.012, 6.364], [1.755, 3.845, 10.092], [5.318, 6.712, 5.391], [0.569, 9.319, 8.579], [6.514, 10.289, 7.629], [3.14, 0.839, 9.42], [3.093, 9.462, 12.901], [5.893, 9.017, 9.786], [2.095, 2.791, 11.316], [4.414, 6.73, 14.199], [6.81, 8.898, 8.447], [1.025, 2.658, 12.556], [5.598, 1.404, 5.766], [8.383, 8.988, 9.108], [6.651, 0.181, 6.031], [6.735, 7.722, 7.337], [9.37, 0.597, 7.783], [3.54, 7.984, 13.618], [8.494, 4.187, 7.476], [1.124, 5.967, 8.255], [9.398, 8.479, 6.83], [2.342, 7.92, 7.108], [1.857, 1.486, 6.742], [9.334, 3.784, 10.116], [4.692, 0.909, 9.912], [1.88, 8.922, 11.98], [10.024, 2.01, 12.344], [7.057, 4.287, 8.177], [4.069, 5.627, 13.02], [2.818, 5.676, 6.038], [5.484, 4.293, 8.521], [3.471, 3.302, 11.944], [4.62, 2.615, 6.264], [8.17, 0.663, 5.595], [8.886, 5.684, 7.06], [7.39, 6.905, 13.21], [2.626, 10.403, 14.105], [6.923, 6.123, 11.84], [1.88, 10.378, 6.51], [1.181, 7.348, 16.365], [9.818, 2.402, 10.771], [1.163, 5.353, 9.791], [4.791, 5.529, 7.727], [4.353, 3.965, 13.116], [6.02, 7.006, 14.176], [1.972, 9.331, 7.743], [1.638, 6.504, 6.788], [7.85, 3.965, 10.711], [2.278, 1.269, 10.743], [6.525, 4.63, 11.321], [9.27, 1.555, 6.46], [6.573, 7.714, 5.717], [10.122, 5.193, 10.381], [0.367, 1.914, 6.183], [4.869, 4.063, 5.532], [6.739, 0.313, 11.658], [4.868, 2.918, 7.866], [9.285, 6.987, 6.178], [3.149, 9.836, 8.735], [5.922, 3.833, 12.613], [9.59, 3.572, 8.504], [6.321, 9.27, 5.245], [5.48, 10.278, 10.842], [9.541, 9.507, 8.086], [4.382, 9.816, 11.981], [3.066, 2.214, 5.944], [1.9, 6.433, 10.68], [0.346, 6.641, 5.786], [4.82, 1.728, 19.684], [1.413, 9.97, 19.551], [10.138, 0.347, 20.187], [3.175, 0.674, 22.324], [9.219, 7.392, 16.41], [8.424, 9.766, 21.845], [4.913, 4.987, 19.651], [6.673, 7.361, 23.858], [8.434, 4.655, 19.681], [6.97, 9.088, 18.249], [3.543, 3.341, 19.575], [8.809, 9.304, 16.767], [10.174, 5.922, 22.335], [3.17, 4.547, 23.808], [8.428, 3.257, 23.431], [6.062, 3.36, 19.014], [4.926, 8.508, 23.429], [1.66, 5.476, 18.01], [1.426, 7.038, 22.042], [4.923, 1.792, 22.038], [4.925, 7.04, 22.04], [3.172, 9.798, 23.792], [8.558, 0.563, 17.946], [8.254, 10.022, 19.679], [3.98, 6.301, 15.67], [1.589, 5.634, 14.112], [9.552, 8.634, 18.736], [6.94, 4.158, 16.199], [10.173, 7.36, 23.858], [3.174, 5.921, 22.335], [6.741, 5.681, 20.24], [7.061, 2.45, 17.233], [9.888, 10.12, 15.341], [6.518, 1.046, 15.748], [6.674, 5.924, 22.332], [10.419, 6.569, 14.871], [10.178, 2.107, 23.851], [8.002, 8.349, 12.852], [8.424, 8.511, 23.43], [3.164, 5.798, 20.286], [8.429, 4.516, 21.852], [1.428, 1.791, 22.033], [1.42, 9.763, 21.844], [4.072, 8.941, 16.875], [6.677, 9.803, 23.801], [6.65, 0.706, 20.222], [4.93, 9.764, 21.846], [10.179, 4.55, 23.809], [0.018, 6.905, 18.108], [3.174, 2.104, 23.858], [0.814, 2.881, 18.906], [3.132, 0.535, 20.08], [4.92, 4.514, 21.852], [4.924, 3.257, 23.433], [0.093, 7.378, 13.036], [6.675, 4.55, 23.803], [5.725, 9.961, 16.889], [10.213, 1.896, 17.631], [1.693, 4.414, 19.721], [10.307, 5.552, 20.086], [8.423, 7.04, 22.041], [10.176, 0.672, 22.325], [6.674, 2.11, 23.854], [1.425, 8.507, 23.429], [6.674, 0.675, 22.326], [3.177, 7.358, 23.861], [10.174, 9.801, 23.8], [8.426, 1.791, 22.038], [8.617, 5.888, 18.19], [1.047, 2.074, 16.022], [1.427, 3.256, 23.431], [1.425, 4.512, 21.85], [7.68, 0.246, 13.774], [1.311, 0.181, 15.599], [2.018, 6.83, 12.563], [8.615, 3.009, 18.626], [9.863, 0.402, 12.472], [2.147, 4.164, 15.764], [8.919, 2.629, 13.345], [7.136, 9.028, 15.676], [8.829, 2.366, 16.165], [4.836, 6.206, 18.108], [6.766, 6.439, 16.736], [10.031, 8.852, 11.507], [1.7, 8.118, 18.904], [3.101, 7.279, 17.384], [5.275, 1.158, 17.889], [10.217, 4.751, 15.682], [8.622, 3.889, 14.925], [3.974, 3.451, 14.555], [8.363, 5.971, 14.158], [0.921, 0.136, 17.714]]}, "structure_after_r2SCAN": {"cell_angstrom": [10.5, 10.5, 29.0], "elements": "O O Si O O O O O O Si Si O Si Si Si O O O Si O O O Si O O O Si Si O O Si O O O Si O Si O O Si O O O O O Si O Si O Si Si O O Si Si Si O O O O O Si O O O O Si Si O O O O Hf Hf O Hf O O Hf O Hf O O Hf Hf O Hf O Hf O O O O O O Hf O O O O O Hf O Hf O O Hf Hf O O Hf O O O O O O O O O Hf O O O O Hf O O Hf Hf Hf O O Hf O Hf Hf O O O O O Hf O La Sc Sc O O La O O O O La La O Sc O O Sc O O O", "tags": "10000100011111010100010000011110100100011101110110011100100100010010101011121212111122212122221111112211112121212221212212112212111122222222112211111111111111111111", "positions_angstrom": [[5.447, 4.555, 10.111], [2.27, 1.735, 8.329], [4.449, 5.534, 6.132], [8.019, 7.15, 5.139], [8.524, 3.012, 6.364], [1.898, 3.895, 10.084], [5.318, 6.712, 5.391], [0.569, 9.319, 8.579], [6.514, 10.289, 7.629], [3.185, 0.845, 9.398], [3.32, 9.476, 12.858], [5.891, 9.002, 9.768], [2.22, 2.82, 11.294], [4.634, 6.711, 14.083], [6.81, 8.898, 8.447], [1.137, 2.711, 12.518], [5.598, 1.404, 5.766], [8.385, 8.984, 9.092], [6.651, 0.181, 6.031], [6.735, 7.722, 7.337], [9.37, 0.597, 7.783], [3.79, 7.987, 13.522], [8.494, 4.187, 7.476], [1.124, 5.967, 8.255], [9.398, 8.479, 6.83], [2.342, 7.92, 7.108], [1.857, 1.486, 6.742], [9.4, 3.746, 10.11], [4.749, 0.917, 9.837], [2.134, 8.946, 11.908], [10.17, 2.006, 12.274], [7.057, 4.287, 8.177], [4.246, 5.613, 12.915], [2.818, 5.676, 6.038], [5.484, 4.293, 8.521], [3.617, 3.274, 11.909], [4.62, 2.615, 6.264], [8.17, 0.663, 5.595], [8.886, 5.684, 7.06], [7.59, 6.88, 13.044], [2.869, 10.402, 14.068], [7.061, 6.11, 11.691], [1.88, 10.378, 6.51], [1.353, 7.31, 16.209], [9.968, 2.367, 10.694], [1.213, 5.362, 9.791], [4.791, 5.529, 7.727], [4.503, 3.953, 13.067], [6.245, 6.955, 14.042], [1.972, 9.331, 7.743], [1.638, 6.504, 6.788], [7.91, 3.87, 10.671], [2.362, 1.291, 10.731], [6.619, 4.606, 11.264], [9.27, 1.555, 6.46], [6.573, 7.714, 5.717], [10.192, 5.143, 10.397], [0.367, 1.914, 6.183], [4.869, 4.063, 5.532], [6.928, 0.387, 11.447], [4.868, 2.918, 7.866], [9.285, 6.987, 6.178], [3.149, 9.836, 8.735], [6.068, 3.82, 12.578], [9.59, 3.572, 8.504], [6.321, 9.27, 5.245], [5.604, 10.335, 10.765], [9.541, 9.507, 8.086], [4.613, 9.911, 11.999], [3.066, 2.214, 5.944], [1.912, 6.516, 10.611], [0.346, 6.641, 5.786], [5.001, 1.647, 19.513], [1.604, 9.899, 19.38], [10.322, 0.28, 19.991], [3.375, 0.578, 22.128], [9.389, 7.329, 16.228], [8.625, 9.67, 21.649], [5.099, 4.898, 19.486], [6.874, 7.265, 23.663], [8.641, 4.582, 19.486], [7.143, 9.003, 18.045], [3.706, 3.264, 19.412], [8.966, 9.23, 16.577], [10.374, 5.826, 22.139], [3.371, 4.452, 23.613], [8.628, 3.161, 23.236], [6.212, 3.274, 18.811], [5.126, 8.413, 23.234], [1.889, 5.442, 17.829], [1.626, 6.942, 21.847], [5.123, 1.696, 21.843], [5.125, 6.944, 21.845], [3.373, 9.702, 23.596], [8.73, 0.479, 17.758], [8.436, 9.937, 19.488], [4.209, 6.281, 15.546], [1.784, 5.596, 13.987], [9.724, 8.555, 18.552], [7.096, 4.128, 16.045], [10.373, 7.264, 23.662], [3.375, 5.825, 22.14], [6.94, 5.587, 20.041], [7.192, 2.399, 17.047], [10.061, 10.076, 15.198], [6.628, 1.018, 15.554], [6.874, 5.828, 22.136], [10.604, 6.507, 14.726], [10.379, 2.011, 23.656], [8.187, 8.327, 12.679], [8.625, 8.416, 23.234], [3.355, 5.734, 20.095], [8.63, 4.42, 21.656], [1.629, 1.696, 21.837], [1.62, 9.667, 21.649], [4.259, 8.864, 16.732], [6.877, 9.708, 23.606], [6.842, 0.632, 20.032], [5.13, 9.668, 21.65], [10.38, 4.454, 23.614], [0.192, 6.846, 17.932], [3.375, 2.008, 23.663], [0.984, 2.896, 18.614], [3.322, 0.458, 19.892], [5.12, 4.418, 21.657], [5.124, 3.161, 23.238], [0.336, 7.412, 12.957], [6.875, 4.454, 23.608], [5.887, 9.905, 16.708], [10.351, 1.83, 17.434], [1.89, 4.352, 19.534], [10.504, 5.487, 19.891], [8.623, 6.945, 21.845], [10.377, 0.576, 22.13], [6.875, 2.014, 23.659], [1.625, 8.411, 23.234], [6.875, 0.579, 22.131], [3.377, 7.262, 23.665], [10.374, 9.706, 23.604], [8.626, 1.696, 21.843], [8.797, 5.812, 18.002], [1.172, 2.003, 15.828], [1.628, 3.16, 23.235], [1.625, 4.416, 21.654], [7.796, 0.247, 13.618], [1.48, 0.107, 15.488], [2.245, 6.836, 12.492], [8.764, 2.934, 18.435], [10.068, 0.401, 12.411], [2.272, 4.072, 15.675], [9.012, 2.603, 13.213], [7.306, 9.018, 15.472], [8.951, 2.303, 15.98], [5.014, 6.135, 17.965], [6.889, 6.407, 16.613], [10.284, 8.861, 11.437], [1.881, 8.058, 18.734], [3.273, 7.203, 17.257], [5.43, 1.073, 17.721], [10.378, 4.694, 15.546], [8.759, 3.868, 14.789], [4.159, 3.443, 14.511], [8.589, 5.929, 13.935], [1.11, 0.091, 17.558]]}, "run_times": ["melt and quench of 2 cells with the learned potential PET-MAD, 64 runs (164 atoms): 2,180 to 5,998 s each on 4 vCPUs (AMD EPYC, Intel Xeon).", "r²SCAN relaxation, 128 runs (164 atoms): 141 to 934 s each on 16 vCPUs (AMD EPYC, Intel Xeon).", "HSE06 single point, 4 runs (164 atoms): 595 to 769 s each on 16 vCPUs (AMD EPYC, Intel Xeon)."]}